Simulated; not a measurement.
{"formula": "CsGa3", "space_group": "I-4m2", "property": "lattice thermal conductivity", "of": {"temperature_K": 300}, "method": {"name": "the phonons' Boltzmann equation with three-phonon, four-phonon and isotope scattering, and wave-like tunnelling between branches, on forces from r²SCAN", "program": "The DFT code, phono3py 4.13 and FourPhonon 1.3, with our own scripts for the force constants", "known_error": "In our test of r²SCAN near 300 K on 44 crystals that are bonded in three dimensions, it lay typically 13% above single crystals' measured values and 50% above polycrystals', and one in ten was off by a factor of 2."}, "notes": ["The conductivity is a mean over directions, for the perfect lattice as it is at 0 K, whether or not that survives to this temperature.", "The force constants were fitted to the forces in 118 randomly displaced supercells, with Born charges found by perturbation theory with r²SCAN.", "The strongest bonds set the cubic forces' share, which says little of a loosely held atom.", "The carriers' medians are weighted by the heat that each mode carries, and that of the free path needn't be the product of the other two. These medians follow whichever modes still carry the heat, so more scattering can raise them.", "Branches are counted from the lowest at each wavevector.", "The phonons' mesh has 810 wavevectors, and a listed mode's share of the heat is that of all its equivalent wavevectors together. The modes nearest Γ also stand for the longer waves that the mesh misses, so their shares, and those of the lowest frequencies, depend on the mesh.", "Tunnelling between branches is in the conductivity, and is left out of the shares of the heat and of the medians.", "An element's sites are numbered in the order in which the structure lists them.", "Wavevectors q are in the reciprocal axes of the conventional cell."], "caution": "The crystal's structure or ground state is in some doubt; see the notes after the results.", "structure": {"cell": {"a": 6.396, "c": 15.265}, "sites": [["Cs", "2a", 0, 0, 0], ["Cs", "4f", 0, 0.5, 0.1274], ["Ga", "2b", 0, 0, 0.5], ["Ga", "8i", 0.2091, 0, 0.2253], ["Ga", "8i", 0.3077, 0, 0.389]], "relaxed_in": "r²SCAN", "starting_structure": "a calculated one from the Materials Project"}, "values": {"conductivity_W_per_m_K": 1.6, "conductivity_by_axis_W_per_m_K": {"a": 1.5, "b": 1.5, "c": 1.6}, "isotopically_pure_conductivity_W_per_m_K": 1.6, "conductivity_in_100_nm_grains_W_per_m_K": 1.1, "frequency_below_which_heat_is_carried_in_100_nm_grains_cm-1": {"50%": 41, "90%": 95}, "percent_of_heat_by_the_lowest_three_branches_in_100_nm_grains": 65, "lattice_thermal_diffusivity_mm2_per_s": 1.0, "isochoric_heat_capacity_MJ_per_m3_K": 1.54, "heat_carriers": {"median_free_path_nm": 29, "median_speed_km_per_s": 2.0, "median_lifetime_ps": 13, "percent_of_heat_capacity_that_carries_half_the_heat": 0.61}, "frequency_below_which_heat_is_carried_cm-1": {"50%": 33, "90%": 80}, "percent_of_heat_by_frequency_cm-1": {"0 to 20": 21, "20 to 40": 40, "40 to 60": 18, "60 to 80": 11, "80 to 100": 4, "100 to 120": 2, "over 120": 4}, "percent_of_heat_by_branch": {"1": 23, "2": 25, "3": 26, "4": 2, "5": 4, "6": 2, "7 to 36": 17}, "modes_that_carry_the_most_heat": [{"branch": 3, "at": "q = (1/9, 0, 1/5)", "equivalent_wavevectors": 8, "frequency_cm-1": 27, "speed_km_per_s": 3.6, "lifetime_ps": 22, "percent_of_heat": 4.3}, {"branch": 3, "at": "q = (1/9, 0, 0)", "equivalent_wavevectors": 4, "frequency_cm-1": 22, "speed_km_per_s": 3.7, "lifetime_ps": 30, "percent_of_heat": 3.8}, {"branch": 2, "at": "q = (1/9, 0, 0)", "equivalent_wavevectors": 4, "frequency_cm-1": 14, "speed_km_per_s": 2.3, "lifetime_ps": 68, "percent_of_heat": 3.5}, {"branch": 3, "at": "q = (0, 0, 1/5)", "equivalent_wavevectors": 2, "frequency_cm-1": 17, "speed_km_per_s": 4.0, "lifetime_ps": 65, "percent_of_heat": 3.2}, {"branch": 2, "at": "q = (1/9, 0, 1/5)", "equivalent_wavevectors": 8, "frequency_cm-1": 18, "speed_km_per_s": 2.3, "lifetime_ps": 37, "percent_of_heat": 3.0}, {"branch": 1, "at": "q = (1/9, 0, 1/5)", "equivalent_wavevectors": 8, "frequency_cm-1": 15, "speed_km_per_s": 2.1, "lifetime_ps": 47, "percent_of_heat": 3.0}, {"branch": 3, "at": "q = (1/9, 1/9, 1/5)", "equivalent_wavevectors": 8, "frequency_cm-1": 33, "speed_km_per_s": 3.4, "lifetime_ps": 18, "percent_of_heat": 2.8}, {"branch": 1, "at": "q = (1/9, 0, 0)", "equivalent_wavevectors": 4, "frequency_cm-1": 10, "speed_km_per_s": 1.8, "lifetime_ps": 86, "percent_of_heat": 2.5}], "heat_capacity_weighted_anharmonic_linewidth_percent_of_frequency": 2.0, "cubic_forces_at_classical_thermal_displacements_percent_of_harmonic": 21, "four_phonon_percent_of_heat_carrying_phonons_scattering": 7, "tunnelling_percent_of_conductivity": 8}, "ground_state": {"method": "r²SCAN", "program": "dft", "energy_above_hull_meV_per_atom": 0, "magnetic_order": "none"}, "notes_on_the_results": {"notes": ["The conductivity would be 7% higher without four-phonon scattering, and unchanged in the relaxation-time approximation.", "Our own correction for the longest sound waves, which phono3py's mesh samples poorly, gives 12% of the conductivity.", "The grains' walls are taken to scatter every phonon. The conductivity in grains includes 0.13 W/(m K) of tunnelling, which was calculated again with the walls' scattering added to the modes' widths.", "Tunnelling isn't calculated again for the mean values without four-phonon scattering and with one isotope of each element, but is held at 0.12 W/(m K).", "By the fitted force constants, the lowest optical mode at Γ is 52 cm⁻¹, moving the atoms mostly perpendicular to c, with 86% of its kinetic energy on Cs (55% on Cs2 and 30% on Cs1) and 14% on Ga; and the lowest mode of the waves that double the cell, at q = (1/2, 1/2, 0), is 41 cm⁻¹, with 91% of its kinetic energy on Cs (66% on Cs2 and 25% on Cs1). A mode can be low because its atoms are heavy, so these shares needn't show which atom is held most loosely.", "A separate calculation of its harmonic spectrum, by frozen waves, found no imaginary mode at its own wavevectors.", "The remaining notes are on the crystal's structure and ground state.", "In r²SCAN, a gap as narrow as this crystal's is often half the real one, or less."]}, "run_times": {"this_property": ["Drawing of randomly displaced supercells: 1 s on 4 vCPUs (AMD EPYC).", "r²SCAN single point, 122 runs: from 11 s (36 atoms, 24 k-points) to 91 s (60 atoms, 48 k-points) on 16 vCPUs (AMD EPYC), summing to 52 min.", "r²SCAN DFPT permittivity and Born charges with their ground state (12 atoms, 147 k-points, 588-point k-mesh for the density and further k-points of its own for the field's response): 4.0 min on 16 vCPUs (AMD EPYC).", "phono3py and FourPhonon, phonon Boltzmann transport with three-phonon scattering and randomly sampled four-phonon processes, after a fit of force constants to given forces (12 atoms, 810 three-phonon q-points): 7.0 min on 16 vCPUs (AMD EPYC).", "Together these used 17 vCPU-hours."]}}